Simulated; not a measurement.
{"formula": "K3AuGe4", "space_group": "Pmmn", "property": "elastic stiffness", "method": {"name": "r²SCAN, from the stresses under strains of about 1% with the atoms relaxed, at 0 K", "program": "dft", "known_error": "In our tests of r²SCAN on semiconductors and insulators without moments, the bulk modulus was typically 6% from the measured one (167 crystals), and the shear modulus 4%, mostly too high (57)."}, "notes": ["The constants are the independent ones, in Voigt's notation, with x along a and y in the plane of a and b.", "The first three moduli are a polycrystal's, as Hill's means of Reuss's and Voigt's bounds, and they give the sound speeds and the Debye temperature. The hydrostatic bulk modulus is a single crystal's, in the limit of zero pressure. The minimum conductivity is Cahill's estimate of what vibrations alone would carry in the same solid fully disordered, at high temperature, and isn't the crystal's.", "An elastically stable crystal can still have unstable vibrations.", "The values leave out spin–orbit coupling.", "The remaining notes are on the crystal's structure and ground state.", "In an intermetallic compound, boride, carbide or silicide of a transition metal, the gap in r²SCAN can be too wide as well as too narrow."], "caution": "Some of these results are doubtful; see the notes after them.", "values": {"bulk_modulus_GPa": 21.9, "shear_modulus_GPa": 10.3, "young_modulus_GPa": 26.7, "poisson_ratio": 0.3, "elastically_stable": true, "elastic_constants_GPa": {"C11": 34.3, "C12": 13.5, "C13": 8.2, "C22": 27.7, "C23": 9.9, "C33": 87.2, "C44": 9.0, "C55": 4.1, "C66": 9.9}, "density_g_per_cm3": 4.13, "hydrostatic_bulk_modulus_GPa": 20.1, "bulk_modulus_bounds_GPa": [20.1, 23.6], "shear_modulus_bounds_GPa": [8.2, 12.4], "universal_anisotropy_index": 2.8, "bulk_over_shear_modulus": 2.12, "young_moduli_along_x_y_z_GPa": [27.6, 21.9, 83.3], "linear_compressibilities_along_x_y_z_per_TPa": [17.6, 25.0, 6.97], "longitudinal_sound_speed_km_per_s": 2.94, "transverse_sound_speed_km_per_s": 1.58, "mean_sound_speed_km_per_s": 1.76, "debye_temperature_K": 168, "minimum_lattice_thermal_conductivity_W_per_m_K": 0.35}, "structure": {"origin_choice": 2, "cell": {"a": 6.688, "b": 11.918, "c": 6.104}, "sites": [["K", "2a", 0.25, 0.25, 0.0761], ["K", "4e", 0.25, 0.0139, 0.6678], ["Au", "2b", 0.25, 0.75, 0.812], ["Ge", "4e", 0.25, 0.6346, 0.1744], ["Ge", "4f", 0.5462, 0.25, 0.5557]], "relaxed_in": "r²SCAN", "starting_structure": "a measured one from the Crystallography Open Database"}, "ground_state": {"method": "r²SCAN", "program": "dft", "energy_above_hull_meV_per_atom": 0, "magnetic_order": "none"}, "notes_on_the_results": {"notes": ["The crystal is so anisotropic that its polycrystal's shear modulus, and what follows from that, is only a rough guide."]}, "run_times": {"this_property": ["r²SCAN relaxation in a fixed cell for the elastic constants, 7 runs (16 atoms, 48 k-points): from 13 s (3 steps) to 33 s (5 steps) on 16 vCPUs (AMD EPYC), summing to 2.8 min."]}}